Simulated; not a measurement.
{"property": "capture of carriers at a defect's level", "host": "silicon", "formula": "Si", "space_group": "Fd-3m", "defect": "Al on a site of Si next to B on a site of Si", "symbol": "Al_Si–B_Si", "level": "(0/-1)", "series": ["Capture at the levels of Al_Si–B_Si in silicon", "Capture at the (0/-1) level of Al_Si in silicon, alone and with a neighbouring defect", "Capture at the (0/-1) level of B_Si in silicon, alone and with a neighbouring defect"], "method": "Every value is calculated by DFT, and not measured, in our plane-wave PAW DFT code. Each is under its method's name: the screened hybrid HSE06; DD-r²SCAN, which is r²SCAN with a share of 1/ε∞ = 0.089 of unscreened exact exchange; the middle-range hybrid HISS; or plain r²SCAN, whose gap is too narrow. The cell has 216 sites, on r²SCAN's lattice, with a shifted 2×2×2 k-mesh and smooth cutoffs centred on 300 eV (HSE06, DD-r²SCAN, HISS and r²SCAN). Each charge's start came from a search of many sites, shapes and spins in r²SCAN and HSE06, on an earlier build. HSE06 relaxed those starts. To find two states that a downhill path joins, one charge's structure is then given the other charge and relaxed. Each method relaxed both states at those spins, and followed each along the line through the minima, with closed shells kept unpolarised. Lower electronic states were searched for at both minima's structures, and not at the other points. The points take a looser SCF tolerance than the default, which moved a test's energy by under 0.2 meV. Where the carrier leaves its orbital on the defect, the difference of the two curves is extended as a straight line. Levels have Kumagai and Oba's correction (Phys. Rev. B 89, 195205), and count from that method's own band edges. Cross-sections follow Alkauskas, Yan and Van de Walle (Phys. Rev. B 90, 075202), on each method's anharmonic curves. All take HSE06's electron–phonon coupling with the bands within 26 meV of the edge, uncorrected for the cell's charge, and a point charge's Sommerfeld factor at HSE06's harmonic mean mass. That analysis is by our own code. There is no spin–orbit coupling, dispersion term, vibrational entropy or narrowing of the gap by vibrations.", "lab_check": {"result": "This kind missed most of the marks that were set before it was compared with measurements. Only its levels passed. The figures are HSE06's, mostly for Si, Ge and GaN, and no gate oxide or silicon nitride was checked.", "levels": "Passed in HSE06 and DD-r²SCAN, and missed in the other two. 55 of 57 were found, and missed by 0.13 eV on average (10% of the gap), and by up to 0.67. DD-r²SCAN's missed by 0.13, HISS's by 0.18 and r²SCAN's by 0.28. Differences within a host missed by 0.14 eV, which is 90% of their mean size, though those over 0.2 eV had the right sign in 93% of pairs. The only three in oxides (Ga₂O₃ and ZnO) were all about 0.4 eV too shallow (34 to 71% of their depth). HSE06's gaps of GaN and AlN are 8% too narrow, and the other hybrids' 5 to 16% too wide. Oxides' gaps may be further off.", "relaxation_energies": "Missed. 20 were too large by 0.17 eV on average (53% of the measured mean), as an offset and not a factor, and the other hybrids' were larger still. In GaN about 0.07 eV of that comes from how the measured ones are defined. Changes within a host were good to 28%, and those over 0.1 eV had the right sign in 96% of pairs. Ten phonon energies were 37% too low, largely as they leave out the ions beyond the cell.", "light": "Missed. All 16 energies were too low, by 0.45 eV on average (17%; DD-r²SCAN's missed by 12% and HISS's by 11%) and by up to 1.3 in ZnO, though changes over 0.2 eV within a host all had the right sign. Ten widths in GaN were within 11% on average, but their order was unreliable.", "cross_sections": "Missed badly. 30 of 44 got a value. The 16 that release under three times their relaxation energy were off by a median factor of 10, and by up to 10⁵. The other 14 were off by a median factor of about 6,000, and by up to 10¹⁰ or more, nearly all too low, as were all 7 at attractive centres.", "barriers": "Missed. The cross-sections' own had a value for only 11, which missed by 0.02 eV on average, or as much as their size. Of the 16 classical barriers on the curves, 8 were under 0.1 eV, and the rest were 0.12 to 2.3 eV. So a high barrier or a small cross-section here doesn't show that the real capture is slow."}, "known_error": "A random sample, of 69 levels of 25 defects, was repeated in HSE06 in a cell about twice as large, at one k-point. In gaps over 2 eV the levels moved by 0.3% of the gap on average, the relaxation energies by 1.5% of their mean and the barriers by 5% of theirs. In narrower gaps those were 1.3%, 7% and 27%, the last mostly in a few cases. Cross-sections typically moved under twofold, but at worst by over 10⁵ (in Ge). By the later, fuller set of those repeats, about one in nine distances between the minima, and one in seven Huang–Rhys factors, moved by 10% or more. Searching 26 crossings in all coordinates changed their barriers by about 20% of their mean, and lowered 5 by over 0.1 eV. In a small cell, VASP's HSE06 repeated 172 sums of the two relaxation energies to 0.3% of their mean in the wider gaps, and to 0.5% in the narrower. In one more it ended in another electronic state, and was 55% higher. A barrier that rests on an extended curve is rough. Searching 61 defects again, with three times the random moves, found a lower state at 7 of their 183 stable charges (4%).", "definitions": "Q is the mass-weighted distance along the straight line from the higher charge's minimum (x = 0) to the lower's (x = 1). A charge's relaxation energy is its energy at the other's structure above its own minimum. Its phonon energy is from the cell's curvature along Q about that minimum, and its Huang–Rhys factor counts the phonons in its relaxation. A barrier on the curves is the least classical energy at which the two states meet, with the carrier at its band's edge. Tunnelling or a crossing off the line can make a real activation energy far lower, and a repulsive centre's field adds to it. Marcus's is (released − λ)²/4λ, for the mean relaxation energy λ, where the two are within twofold. A capture is inverted if it releases more than the final charge's relaxation energy. Light's energies are vertical ones, between the level and that band's edge. They're given where they lie in the gap and both charges keep the carrier on the defect, and don't show that it glows. A width is at half height, for a Gaussian. It takes one vibration along the line for all those in the cell, and so is narrower than they would give wherever soft and stiff ones both take part. A cross-section is for direct capture by many phonons alone, into one final structure, and is the coefficient over √(3kT/m), with the density-of-states mass. It leaves out capture through excited or hydrogen-like states, other vibrations, Auger capture and light, so a real one can be far larger. The carrier is taken to be in its band, though many oxides trap holes by themselves. A host's atom between the sites, with an empty site beside it, has sometimes just swung aside by about 1 Å, with its bonds whole. A small v is a vacancy.", "notes_with_values_in_HSE06_unless_they_name_another_method": ["Some of these results are doubtful; see the notes after them."], "band_gap_eV": {"HSE06": 1.14, "DD-r²SCAN": 1.15, "HISS": 1.42, "r²SCAN": 0.77}, "level_above_valence_band_eV": {"HSE06": 0.08, "DD-r²SCAN": 0.08, "HISS": 0.23}, "distance_between_the_minima_u½Å": {"HSE06": 0.84, "DD-r²SCAN": 0.51, "HISS": 2.66}, "longest_move_of_an_atom_Å": {"HSE06": 0.11, "DD-r²SCAN": 0.07, "HISS": 0.43}, "states": [{"charge": 0, "net_spin_μB": 0, "structure_in_HSE06": "One B lies 0.35 Å from a 4-fold site of Si, with 3 Si at 2.04 Å and 1 Al at 2.52 Å. One Al lies on a 4-fold site of Si, with 3 Si at 2.44 Å and 1 B at 2.52 Å. Those two atoms are 2.52 Å apart.", "relaxation_is_a_rough_one_from_an_extended_curve_in": "HISS", "relaxation_energy_eV": {"HSE06": 0.04, "DD-r²SCAN": 0.01, "HISS": 0.24}, "phonon_energy_meV": {"HSE06": 26, "DD-r²SCAN": 30, "HISS": 19}, "Huang_Rhys_factor": {"HSE06": 1.7, "DD-r²SCAN": 0.43, "HISS": 13.0}}, {"charge": -1, "net_spin_μB": 1, "structure_in_HSE06": "One B lies on a 4-fold site of Si, with 3 Si at 2.05 Å and 1 Al at 2.31 Å. One Al lies on a 4-fold site of Si, with 1 B at 2.31 Å and 3 Si at 2.46 Å. Those two atoms are 2.31 Å apart.", "relaxation_energy_eV": {"HSE06": 0.11, "DD-r²SCAN": 0.05, "HISS": 0.49}, "phonon_energy_meV": {"HSE06": 40, "DD-r²SCAN": 43, "HISS": 32}, "Huang_Rhys_factor": {"HSE06": 2.8, "DD-r²SCAN": 1.2, "HISS": 15.0}}], "electron_capture": {"reaction": "Al_Si–B_Si(0) + e⁻ → Al_Si–B_Si(-1)", "centre": "neutral", "energy_released_eV": {"HSE06": 1.06, "DD-r²SCAN": 1.06, "HISS": 1.19}, "barrier_rests_on_an_extended_curve_in": "HSE06 and DD-r²SCAN", "barrier_on_the_curves_eV": {"HSE06": 1.01, "DD-r²SCAN": 2.22, "HISS": "not found, as the level stops moving"}, "emitted_light_eV": {"HSE06": 0.95, "DD-r²SCAN": 1.01, "HISS": 0.7}, "its_width_at_0_K_eV": {"HSE06": 0.17, "DD-r²SCAN": 0.12, "HISS": 0.23}, "absorbed_light_that_frees_the_carrier_eV": {"HSE06": 1.1, "DD-r²SCAN": 1.08}, "doubts_on_the_cross_section": "In HSE06 the capture releases over three times its relaxation energy, where one vibration gives far too little, and other routes usually take over.", "direct_multiphonon_cross_section_at_300_K_cm²": {"HSE06": "under 1e-24", "DD-r²SCAN": "under 1e-24"}, "in_HSE06": {"coupling_eV_per_u½Å": 0.014, "coupling_taken_at": "Al_Si–B_Si(0)", "Sommerfeld_factor_at_300_K": 1.0}}, "hole_capture": {"reaction": "Al_Si–B_Si(-1) + h⁺ → Al_Si–B_Si(0)", "centre": "attractive", "energy_released_eV": {"HSE06": 0.08, "DD-r²SCAN": 0.08, "HISS": 0.23}, "barrier_rests_on_an_extended_curve_in": "HSE06 and HISS", "barrier_on_the_curves_eV": {"HSE06": "0.0 to 1.9, by where the extension begins", "DD-r²SCAN": "not found, as the level stops moving", "HISS": 0.0}, "emitted_light_eV": {"DD-r²SCAN": 0.07}, "absorbed_light_that_frees_the_carrier_eV": {"HSE06": 0.19, "DD-r²SCAN": 0.14, "HISS": 0.72}, "no_cross_section": "No usable electron–phonon coupling was obtained."}, "agreement_between_methods": {"the_level_lies": {"in the gap's lower half": "HSE06, DD-r²SCAN and HISS"}, "the_electron's_capture_is": {"inverted": "HSE06, DD-r²SCAN and HISS"}, "the_hole's_capture_is": {"inverted": "HSE06 and DD-r²SCAN", "not inverted": "HISS"}, "range_of_λ_among_the_hybrids_as_percent_of_its_mean": 210}, "atoms_in_HSE06": {"orbital_that_takes_the_carrier": "By Löwdin's projections at x = 0.5 and one k-point, which can make like atoms differ, it has 18% on B1 (mostly p) and 9% on Al1 (mostly p), and 19% on the half of the atoms that is furthest from the defect.", "bonds_and_near_distances_that_change_most_Å_from_0_to_-1": ["B1–Al1 2.517 → 2.310", "Si7–Si1 2.427 → 2.399", "Si9–Si2 2.427 → 2.399", "Si3–Si8 2.427 → 2.399", "Si4–Al1 2.442 → 2.455", "Si5–Al1 2.442 → 2.455"], "columns": "atom | place at x = 0, in Å from the defect's middle | move to x = 1, in Å | moments at x = 0 and 1, in μB", "nearest_atoms": ["B1 | -0.73 0.73 0.73 | 0.06 -0.06 -0.06 | 0.00 0.23", "Al1 | 0.73 -0.73 -0.73 | -0.06 0.06 0.06 | 0.00 0.13", "Si1 | -1.74 -0.73 1.74 | 0.00 0.02 0.00 | 0.00 0.04", "Si2 | -1.74 1.74 -0.72 | 0.00 0.00 0.02 | 0.00 0.04", "Si3 | 0.72 1.74 1.74 | -0.02 0.00 0.00 | 0.00 0.04", "Si4 | 2.18 -2.18 0.59 | -0.01 0.01 -0.03 | 0.00 0.02", "Si5 | -0.59 -2.18 -2.18 | 0.03 0.01 0.01 | 0.00 0.02", "Si6 | 2.18 0.60 -2.18 | -0.01 -0.03 0.01 | 0.00 0.02", "Si7 | -3.21 0.52 3.21 | 0.01 -0.01 -0.01 | 0.00 0.04", "Si8 | -0.52 3.21 3.21 | 0.01 -0.01 -0.01 | 0.00 0.04", "Si9 | -3.21 3.21 0.52 | 0.01 -0.01 -0.01 | 0.00 0.04"]}, "curves_in_HSE06": {"columns": "x | Q in u½Å | the cell's energy in eV above its own minimum, of Al_Si–B_Si(0) | of Al_Si–B_Si(-1). Brackets mark a point that the curve leaves out, as one charge's electrons are changing their state there or before it, and a dash one that wasn't obtained.", "points": ["-6.16 | -5.17 | 2.606 | –", "-4.66 | -3.91 | 1.420 | (2.400)", "-3.20 | -2.69 | 0.630 | (1.452)", "-1.58 | -1.32 | 0.142 | 0.623", "0.00 | 0.00 | 0.000 | 0.111", "0.25 | 0.21 | 0.003 | 0.065", "0.50 | 0.42 | 0.014 | 0.030", "0.75 | 0.63 | 0.032 | 0.008", "1.00 | 0.84 | (0.043) | 0.000", "2.08 | 1.74 | (0.178) | 0.151", "3.21 | 2.69 | (0.767) | 0.761", "3.73 | 3.13 | – | 1.491", "4.25 | 3.56 | – | 2.663"]}, "host_crystal": {"primitive_cell_Å": ["0.0000 2.7221 -2.7221", "-2.7221 -2.7221 0.0000", "0.0000 2.7221 2.7221"], "supercell_matrix": [[-3, -6, -3], [-3, 0, 3], [-3, 0, -3]], "nearest_image_Å": 16.3, "means_over_directions_in_HSE06": {"optical_permittivity": 11.22, "static_permittivity": 11.2}, "masses_of_one_band_and_valley_in_HSE06": {"electron": {"density_of_states": 0.32, "harmonic_mean": 0.26}, "hole": {"density_of_states": 0.57, "harmonic_mean": 0.22}}}, "notes_on_the_results": {"notes_with_values_in_HSE06_unless_they_name_another_method": ["In HSE06 the range of the hole's barrier includes an extension from a point at which two orbitals seem to mix, which tends to be too high.", "In HSE06 the curves leave out one or more points at or between the minima, from where the energy or slope breaks from their trend, so barriers beyond that are less sure.", "In DD-r²SCAN the level stops moving along the line before it reaches the valence band. An excited state, which an extended curve may follow, or other motions could still take it there, so this doesn't show that holes are captured slowly.", "In HISS an atom ended over 0.25 Å from its start, so the values are for another structure than HSE06's.", "In HISS the level stops moving along the line before it reaches the conduction band. An excited state, which an extended curve may follow, or other motions could still take it there, so this doesn't show that electrons are captured slowly.", "In r²SCAN a carrier spread over the cell on relaxing, so there are no values."]}, "run_times": ["HSE06 relaxation and search for lower electronic states in our DFT code, 3 runs (216 atoms): 31 to 37 s each on one H100.", "HSE06 in our DFT code: both charges' relaxations, the points of both curves, and the searches for lower electronic states (216 atoms): 298 s on one H100.", "HSE06 relaxation of the perfect supercell, and band edges in the primitive cell, in our DFT code (216 atoms): 23 s on one H200.", "HSE06 electron–phonon couplings with the band edges in our DFT code (216 atoms): 236 s on one H100.", "DD-r²SCAN in our DFT code: both charges' relaxations, the points of both curves, and the searches for lower electronic states (216 atoms): 469 s on one H100.", "DD-r²SCAN relaxation of the perfect supercell, and band edges in the primitive cell, in our DFT code (216 atoms): 19 s on one H200.", "HISS in our DFT code: both charges' relaxations, the points of both curves, and the searches for lower electronic states (216 atoms): 367 s on one H100.", "HISS relaxation of the perfect supercell, and band edges in the primitive cell, in our DFT code (216 atoms): 29 s on one H100.", "r²SCAN in our DFT code: both charges' relaxations, the points of both curves, and the searches for lower electronic states (216 atoms): 2,336 s on 32 vCPUs (AMD EPYC 9755).", "r²SCAN relaxation of the perfect supercell, and band edges in the primitive cell, in our DFT code (216 atoms): 36 s on 32 vCPUs (AMD EPYC)."]}